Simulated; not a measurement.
{"material": "amorphous Si₁₅Ge₆Se₅₄Te₂₅", "family": "infrared chalcogenide glasses", "design": {"base": "Se", "second": "Ge", "second_percent": 6, "third": "Si", "third_percent": 15, "fourth": "Te", "fourth_percent": 25}, "nominal_atomic_percent": {"Ge": 6.0, "Se": 54.0, "Si": 15.0, "Te": 25.0}, "method": "A learned potential (a NEP) cooled 6 melts of about 100 atoms (starting temperature 1200 K) at 0.7 K/ps, under 0.3 GPa, and another, PET-MAD, annealed them. r²SCAN+rVV10 then relaxed each glass's atoms and volume at 0 K. The melts were cooled under a load, which was chosen to bring six trial glasses near their measured densities. So fast a quench leaves more disorder than a real glass has, and the composition may really crystallise or unmix. VASP then calculated the cells in r²SCAN+rVV10 at one k-point, without spin. A cell counts as relaxed if no force is over 0.15 eV/Å. A learned potential proposes how the ions follow a strain or a field, and directions in which it slides are pinned. That can leave one cell's modulus a fifth too high. The moduli are Voigt's averages, an upper bound. Neighbours are counted within 0.4 Å of the sum of their covalent radii but not across four-membered rings, and their means are over the atoms. The mean bond length averages each kind of bond's median. The formation energy is from the elements' crystals and molecules, whose runs had their own cutoff and k-meshes, with no correction. The electrons' responses are plain r²SCAN's. The spectrum is of independent electrons on a finer mesh, with the empty bands raised by HSE06's shift. Tauc's line is fitted where α is 100,000 to 400,000 per cm. The index is at 1550 nm, from that spectrum alone. The index leaves out the defects' absorption, below the Tauc gap or under 0.25 eV in r²SCAN. A nearly gapless cell's index can be a fifth from the others'.", "check_against_measurements": {"summary": "Against measurements on chalcogenide films and glasses, this method's mean error, and its root-mean-square error in a change, were: density 3% low and 4% (32 cases, and 1 with no value); Young's modulus 14% low and 20% (32 cases); index 7% high and 11% (18 cases); dielectric constant κ 4% high and 24% (8 cases, and 2 with no value); Tauc gap 22% low and 29% (27 cases). Over amorphous materials of all sorts, they were 1% high and 2% for 50 bond lengths, and 1% high and 13% for 53 coordination numbers. Between like materials the Tauc gap did no better than predicting no change. There were too few cases to judge dielectric constant κ. No formation energy or thermal conductivity was compared.", "properties": {"density": {"bar": "met", "least_change_taken_as_resolved": "10%"}, "Young's modulus": {"bar": "missed, with an error in a change of 20%, against a bar of 13% and 44% for predicting no change", "least_change_taken_as_resolved": "22%"}, "refractive index": {"bar": "missed, with an error in a change of 11%, against a bar of 3.5% and 22% for predicting no change", "least_change_taken_as_resolved": "13%"}, "mean bond length": {"bar": "missed, with an error in a change of 2.7% among films, against a bar of 2% and 22% for predicting no change", "least_change_taken_as_resolved": "4%"}, "mean coordination number": {"bar": "missed, with an error in a change of 13% (15% among films), against a bar of 10% and 69% for predicting no change", "least_change_taken_as_resolved": "17%"}}, "failed": {"Tauc gap, between like materials": "an error in a change of 29%, against a bar of 9% and 24% for predicting no change"}}, "remarks": ["Tauc's line is fitted to the cells' mean r²SCAN spectrum of independent electrons, raised by that much, where α is 100,000 to 400,000 cm⁻¹."], "density_g_per_cm3": {"mean": 4.247, "standard_error": 0.032, "cells": 6}, "youngs_modulus_gpa": {"mean": 13.72, "standard_error": 0.329, "cells": 6}, "refractive_index": {"mean": 2.7, "standard_error": 0.044, "cells": 4}, "static_dielectric_constant": {"mean": 9.546, "standard_error": 0.46, "cells": 2}, "tauc_gap_ev": {"mean": 1.263, "standard_error": 0.058, "cells": 4}, "mean_coordination": {"mean": 2.447, "standard_error": 0.012, "cells": 6}, "mean_bond_length_angstrom": {"mean": 2.425, "standard_error": 0.004, "cells": 6}, "formation_energy_ev_per_atom": {"mean": -0.179, "standard_error": 0.003, "cells": 6}, "reuss_lower_bound_on_youngs_modulus_gpa": 12.016, "neighbours": {"Ge": {"Se": {"number": 3.667, "median_distance_angstrom": 2.384}, "Te": {"number": 0.333, "median_distance_angstrom": 2.626}}, "Se": {"Ge": {"number": 0.407, "median_distance_angstrom": 2.384}, "Se": {"number": 0.099, "median_distance_angstrom": 2.374}, "Si": {"number": 1.096, "median_distance_angstrom": 2.29}, "Te": {"number": 0.389, "median_distance_angstrom": 2.58}}, "Si": {"Se": {"number": 3.944, "median_distance_angstrom": 2.29}, "Te": {"number": 0.056, "median_distance_angstrom": 2.514}}, "Te": {"Ge": {"number": 0.08, "median_distance_angstrom": 2.626}, "Se": {"number": 0.84, "median_distance_angstrom": 2.58}, "Si": {"number": 0.033, "median_distance_angstrom": 2.514}, "Te": {"number": 1.173, "median_distance_angstrom": 2.786}}}, "spectrum": {"note": "Near and below the gap it includes the defect states that so fast a quench leaves.", "photon_energy_ev": [0.3, 0.8, 1.3, 1.8, 2.3, 2.8, 3.3, 3.8, 4.3], "epsilon_2": [0.0, 0.005, 0.528, 1.852, 3.93, 5.911, 6.824, 6.59, 6.018]}, "notes_on_the_results": {"remarks": ["Cell 1 gave no response to a field. Its ε∞ was very uneven or far too large, as a level in the gap can make it, and is left out.", "Cell 2 gave no response to a field. The electrons didn't reach self-consistency.", "HSE06's highest filled and lowest empty levels at Γ, which may be a defect's, lie 0.83, 0.93, 1.63, 1.57 eV apart in the cells. It puts the six levels on each side of the gap 0.49 eV further apart, on average, than r²SCAN does.", "The cells' own indices are 2.748, 2.790, 2.589, 2.670, and those cells' mean density is 4.257 g/cm³."]}, "run_times": ["melt and quench on a learned NEP in LAMMPS, and an anneal on PET-MAD-S 1.6, 6 runs (100 atoms): 1,095 to 1,181 s each on 4 vCPUs (AMD EPYC).", "r²SCAN+rVV10 relaxation in VASP, 6 runs (100 atoms): 438 to 1,937 s each on 16 vCPUs (AMD EPYC, Intel Xeon).", "r²SCAN response to a field in VASP, 3 runs (100 atoms): 1,223 to 3,014 s each on 16 vCPUs (AMD EPYC, Intel Xeon).", "r²SCAN+rVV10 force constants in VASP, 3 runs (100 atoms): 617 to 791 s each on 16 vCPUs (AMD EPYC, Intel Xeon).", "r²SCAN+rVV10 elastic constants in VASP, 6 runs (100 atoms): 913 to 1,259 s each on 16 vCPUs (AMD EPYC, Intel Xeon).", "HSE06 levels in VASP, 4 runs (100 atoms): 182 to 237 s each on 16 vCPUs (AMD EPYC, Intel Xeon).", "r²SCAN optical spectrum in VASP, 4 runs (100 atoms): 420 to 2,077 s each on 16 vCPUs (AMD EPYC, Intel Xeon).", "r²SCAN response to a field in VASP, with no result: 4,688 s on 16 vCPUs (AMD EPYC)."]}